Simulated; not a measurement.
{"property": "capture of carriers at a defect's level", "host": "α-Al₂O₃", "formula": "Al2O3", "space_group": "R-3c", "defect": "Sb on a site of Al", "symbol": "Sb_Al", "level": "(-1/-2)", "series": ["Capture at the levels of Sb_Al in α-Al₂O₃", "Capture at the (-1/-2) level of Sb_Al in α-Al₂O₃, alone and with a neighbouring defect", "Capture at the (-1/-2) level of defects on a site of Al in α-Al₂O₃", "Capture at the (-1/-2) level of Sb on a cation's site, in several hosts"], "method": "Every value is calculated by DFT, and not measured, in our plane-wave PAW DFT code. Each is under its method's name: the screened hybrid HSE06; DD-r²SCAN, which is r²SCAN with a share of 1/ε∞ = 0.322 of unscreened exact exchange; the middle-range hybrid HISS; or plain r²SCAN, whose gap is too narrow. The cell has 190 sites, on r²SCAN's lattice, with one mean-value k-point and smooth cutoffs centred on 510 eV (HSE06 and HISS) and 540 eV (DD-r²SCAN and r²SCAN). Each charge's start came from a search of many sites, shapes and spins in r²SCAN and HSE06. HSE06 relaxed those starts. To find two states that a downhill path joins, one charge's structure is then given the other charge and relaxed. Each method relaxed both states at those spins, and followed each along the line through the minima, with closed shells kept unpolarised. Lower electronic states were searched for at both minima's structures, and not at the other points. The points take a looser SCF tolerance than the default, which moved a test's energy by under 0.2 meV. Where the carrier leaves its orbital on the defect, the difference of the two curves is extended as a straight line. Levels have Kumagai and Oba's correction (Phys. Rev. B 89, 195205), and count from that method's own band edges. The ions beyond the cell are added, as a second vibration that a point charge displaces, to the relaxation energies, Huang–Rhys factors, light, barriers and cross-sections. Cross-sections follow Alkauskas, Yan and Van de Walle (Phys. Rev. B 90, 075202), on each method's anharmonic curves. All take HSE06's electron–phonon coupling with the bands within 26 meV of the edge, uncorrected for the cell's charge, and a point charge's Sommerfeld factor at HSE06's harmonic mean mass. That analysis is by our own code. There is no spin–orbit coupling, dispersion term, vibrational entropy or narrowing of the gap by vibrations.", "lab_check": {"result": "This kind missed most of the marks that were set before it was compared with measurements. Only its levels passed. The figures are HSE06's, mostly for Si, Ge and GaN, and no gate oxide or silicon nitride was checked.", "levels": "Passed in HSE06 and DD-r²SCAN, and missed in the other two. 55 of 57 were found, and missed by 0.13 eV on average (10% of the gap), and by up to 0.67. DD-r²SCAN's missed by 0.13, HISS's by 0.18 and r²SCAN's by 0.28. Differences within a host missed by 0.14 eV, which is 90% of their mean size, though those over 0.2 eV had the right sign in 93% of pairs. The only three in oxides (Ga₂O₃ and ZnO) were all about 0.4 eV too shallow (34 to 71% of their depth). HSE06's gaps of GaN and AlN are 8% too narrow, and the other hybrids' 5 to 16% too wide. Oxides' gaps may be further off.", "relaxation_energies": "Missed. 20 were too large by 0.17 eV on average (53% of the measured mean), as an offset and not a factor, and the other hybrids' were larger still. In GaN about 0.07 eV of that comes from how the measured ones are defined. Changes within a host were good to 28%, and those over 0.1 eV had the right sign in 96% of pairs. Ten phonon energies were 37% too low, largely as they leave out the ions beyond the cell.", "light": "Missed. All 16 energies were too low, by 0.45 eV on average (17%; DD-r²SCAN's missed by 12% and HISS's by 11%) and by up to 1.3 in ZnO, though changes over 0.2 eV within a host all had the right sign. Ten widths in GaN were within 11% on average, but their order was unreliable.", "cross_sections": "Missed badly. 30 of 44 got a value. The 16 that release under three times their relaxation energy were off by a median factor of 10, and by up to 10⁵. The other 14 were off by a median factor of about 6,000, and by up to 10¹⁰ or more, nearly all too low, as were all 7 at attractive centres.", "barriers": "Missed. The cross-sections' own had a value for only 11, which missed by 0.02 eV on average, or as much as their size. Of the 16 classical barriers on the curves, 8 were under 0.1 eV, and the rest were 0.12 to 2.3 eV. So a high barrier or a small cross-section here doesn't show that the real capture is slow."}, "known_error": "A random sample, of 69 levels of 25 defects, was repeated in HSE06 in a cell about twice as large, at one k-point. In gaps over 2 eV the levels moved by 0.3% of the gap on average, the relaxation energies by 1.5% of their mean and the barriers by 5% of theirs. In narrower gaps those were 1.3%, 7% and 27%, the last mostly in a few cases. Cross-sections typically moved under twofold, but at worst by over 10⁵ (in Ge). By the later, fuller set of those repeats, about one in nine distances between the minima, and one in seven Huang–Rhys factors, moved by 10% or more. Searching 26 crossings in all coordinates changed their barriers by about 20% of their mean, and lowered 5 by over 0.1 eV. In a small cell, VASP's HSE06 repeated 172 sums of the two relaxation energies to 0.3% of their mean in the wider gaps, and to 0.5% in the narrower. In one more it ended in another electronic state, and was 55% higher. A barrier that rests on an extended curve is rough. Searching 47 defects again, with three times the random moves, found a state that was over 0.1 eV lower at 5 of their 154 stable charges (3%), all in oxides.", "definitions": "Q is the mass-weighted distance along the straight line from the higher charge's minimum (x = 0) to the lower's (x = 1). A charge's relaxation energy is its energy at the other's structure above its own minimum. Its phonon energy is from the cell's curvature along Q about that minimum, and its Huang–Rhys factor counts the phonons in its relaxation. A barrier on the curves is the least classical energy at which the two states meet, with the carrier at its band's edge. Tunnelling or a crossing off the line can make a real activation energy far lower, and a repulsive centre's field adds to it. Marcus's is (released − λ)²/4λ, for the mean relaxation energy λ, where the two are within twofold. A capture is inverted if it releases more than the final charge's relaxation energy. Light's energies are vertical ones, between the level and that band's edge. They're given where they lie in the gap and both charges keep the carrier on the defect, and don't show that it glows. A width is at half height, for a Gaussian. It takes one vibration along the line for all those in the cell, and so is narrower than they would give wherever soft and stiff ones both take part. A cross-section is for direct capture by many phonons alone, into one final structure, and is the coefficient over √(3kT/m), with the density-of-states mass. It leaves out capture through excited or hydrogen-like states, other vibrations, Auger capture and light, so a real one can be far larger. The carrier is taken to be in its band, though many oxides trap holes by themselves. A host's atom between the sites, with an empty site beside it, has sometimes just swung aside by about 1 Å, with its bonds whole. A small v is a vacancy.", "band_gap_eV": {"HSE06": 8.11, "DD-r²SCAN": 10.15, "HISS": 9.45, "r²SCAN": 7.15}, "level_above_valence_band_eV": {"HSE06": 6.94, "DD-r²SCAN": 8.07, "HISS": 7.61, "r²SCAN": 6.25}, "distance_between_the_minima_u½Å": {"HSE06": 2.61, "DD-r²SCAN": 2.65, "HISS": 2.67, "r²SCAN": 2.61}, "longest_move_of_an_atom_Å": {"HSE06": 0.29, "DD-r²SCAN": 0.31, "HISS": 0.31, "r²SCAN": 0.29}, "part_of_each_relaxation_energy_from_ions_beyond_the_cell_eV": 0.39, "states": [{"charge": -1, "net_spin_μB": 1, "structure_in_HSE06": "One Sb lies 0.62 Å from a 6-fold site of Al, with 6 O at 2.08 to 2.61 Å.", "relaxation_energy_eV": {"HSE06": 1.56, "DD-r²SCAN": 1.65, "HISS": 1.67, "r²SCAN": 1.53}, "phonon_energy_meV": {"HSE06": 39, "DD-r²SCAN": 41, "HISS": 41, "r²SCAN": 39}, "Huang_Rhys_factor": {"HSE06": 33.0, "DD-r²SCAN": 34.0, "HISS": 35.0, "r²SCAN": 33.0}}, {"charge": -2, "net_spin_μB": 0, "structure_in_HSE06": "One Sb lies 0.76 Å from a 6-fold site of Al, with 3 O at 2.09 to 2.10 Å.", "relaxation_energy_eV": {"HSE06": 1.5, "DD-r²SCAN": 1.58, "HISS": 1.59, "r²SCAN": 1.46}, "phonon_energy_meV": {"HSE06": 41, "DD-r²SCAN": 42, "HISS": 42, "r²SCAN": 41}, "Huang_Rhys_factor": {"HSE06": 31.0, "DD-r²SCAN": 32.0, "HISS": 32.0, "r²SCAN": 30.0}}], "electron_capture": {"reaction": "Sb_Al(-1) + e⁻ → Sb_Al(-2)", "centre": "repulsive", "energy_released_eV": {"HSE06": 1.18, "DD-r²SCAN": 2.08, "HISS": 1.83, "r²SCAN": 0.9}, "barrier_on_the_curves_eV": {"HSE06": 0.02, "DD-r²SCAN": 0.05, "HISS": 0.01, "r²SCAN": 0.07}, "Marcus's_barrier_eV": {"HSE06": 0.02, "DD-r²SCAN": 0.03, "HISS": 0.01, "r²SCAN": 0.06}, "emitted_light_eV": {"DD-r²SCAN": 0.5, "HISS": 0.24}, "absorbed_light_that_frees_the_carrier_eV": {"HSE06": 2.74, "DD-r²SCAN": 3.73, "HISS": 3.5, "r²SCAN": 2.43}, "direct_multiphonon_cross_section_at_300_K_cm²": {"HSE06": 1.5e-18, "DD-r²SCAN": 9.4e-19, "HISS": 2.2e-18, "r²SCAN": 3.4e-19}, "its_range_among_the_hybrids_in_decades": 0.4, "in_HSE06": {"coupling_eV_per_u½Å": 0.0059, "coupling_taken_at": "Sb_Al(-2)", "Sommerfeld_factor_at_300_K": 0.011, "coefficient_at_300_K_cm³_per_s": 2.7e-11, "cross_section_cm²": {"150 K": 4e-19, "450 K": 2.5e-18}, "its_activation_energy_near_300_K_eV": 0.04}}, "hole_capture": {"reaction": "Sb_Al(-2) + h⁺ → Sb_Al(-1)", "centre": "attractive", "energy_released_eV": {"HSE06": 6.94, "DD-r²SCAN": 8.07, "HISS": 7.61, "r²SCAN": 6.25}, "barrier_on_the_curves_eV": {"HSE06": "over 2.5", "DD-r²SCAN": "over 2.5", "HISS": "over 2.5", "r²SCAN": "over 2.5"}, "Marcus's_barrier_eV": {"HSE06": "over 2.5", "DD-r²SCAN": "over 2.5", "HISS": "over 2.5", "r²SCAN": "over 2.5"}, "emitted_light_eV": {"HSE06": 5.38, "DD-r²SCAN": 6.42, "HISS": 5.94, "r²SCAN": 4.72}, "its_width_at_0_K_eV": {"HSE06": 0.68, "DD-r²SCAN": 0.69, "HISS": 0.69, "r²SCAN": 0.67}, "absorbed_light_that_frees_the_carrier_eV": {"DD-r²SCAN": 9.65, "HISS": 9.21}, "doubts_on_the_cross_section": "In HSE06 the capture releases over three times its relaxation energy, where one vibration gives far too little, and other routes usually take over. An attractive centre often captures much faster through its hydrogen-like states.", "direct_multiphonon_cross_section_at_300_K_cm²": {"HSE06": "under 1e-24", "DD-r²SCAN": "under 1e-24", "HISS": "under 1e-24", "r²SCAN": "under 1e-24"}, "in_HSE06": {"coupling_eV_per_u½Å": 0.015, "coupling_taken_at": "Sb_Al(-1)", "Sommerfeld_factor_at_300_K": 31.0}}, "agreement_between_methods": {"the_level_lies": {"in the gap's upper half": "HSE06, DD-r²SCAN, HISS and r²SCAN"}, "the_lower_barrier_on_the_curves_is": {"the electron's": "HSE06, DD-r²SCAN, HISS and r²SCAN"}, "the_electron's_capture_is": {"not inverted": "HSE06 and r²SCAN", "inverted": "DD-r²SCAN and HISS"}, "the_hole's_capture_is": {"inverted": "HSE06, DD-r²SCAN, HISS and r²SCAN"}, "range_of_λ_among_the_hybrids_as_percent_of_its_mean": 7}, "atoms_in_HSE06": {"orbital_that_takes_the_carrier": "By Löwdin's projections at x = 0.5 and one k-point, which can make like atoms differ, it has 64% on Sb1 (mostly p) and 5% on Al1 (mostly p), and 1% on the half of the atoms that is furthest from the defect.", "bonds_and_near_distances_that_change_most_Å_from_-1_to_-2": ["Al1–O7 1.997 → 2.210", "O8–Al1 1.997 → 2.210", "Al1–O9 1.997 → 2.210", "Al4–O6 1.975 → 1.912", "O5–Al2 1.975 → 1.912", "Al3–O4 1.975 → 1.912"], "columns": "atom | place at x = 0, in Å from the defect's middle | move to x = 1, in Å | moments at x = 0 and 1, in μB | Bader charges likewise", "nearest_atoms": ["Sb1 | 0.00 0.00 0.00 | 0.00 0.00 0.14 | 0.53 0.00 | 1.45 0.77", "O1 | 2.07 -0.11 0.24 | 0.02 0.00 0.03 | 0.02 0.00 | -1.65 -1.66", "O2 | -1.13 -1.74 0.24 | -0.01 -0.02 0.03 | 0.02 0.00 | -1.65 -1.66", "O3 | -0.94 1.84 0.24 | -0.01 0.02 0.03 | 0.02 0.00 | -1.65 -1.66", "O4 | -1.70 0.10 2.38 | -0.12 0.00 0.05 | 0.04 0.00 | -1.74 -1.75", "O5 | 0.76 -1.52 2.38 | 0.06 -0.10 0.05 | 0.04 0.00 | -1.74 -1.75", "O6 | 0.94 1.42 2.38 | 0.06 0.10 0.05 | 0.04 0.00 | -1.74 -1.75", "Al1 | 0.00 0.00 3.17 | 0.00 0.00 -0.29 | 0.04 0.00 | 2.58 2.54", "Al2 | -0.01 -2.75 3.73 | 0.00 0.01 0.02 | 0.00 0.00 | 2.59 2.59", "Al3 | -2.38 1.38 3.73 | 0.01 -0.01 0.02 | 0.00 0.00 | 2.59 2.59", "Al4 | 2.39 1.37 3.73 | -0.01 0.00 0.02 | 0.00 0.00 | 2.59 2.59", "O7 | -0.73 -1.26 4.54 | -0.01 -0.01 -0.01 | 0.00 0.00 | -1.73 -1.72", "O8 | -0.72 1.26 4.54 | 0.00 0.02 -0.01 | 0.00 0.00 | -1.73 -1.72", "O9 | 1.46 -0.01 4.54 | 0.02 -0.01 -0.01 | 0.00 0.00 | -1.73 -1.72"]}, "curves_in_HSE06": {"columns": "x | Q in u½Å | the cell's energy in eV above its own minimum, of Sb_Al(-1) | of Sb_Al(-2). Brackets mark a point that the curve leaves out, as one charge's electrons are changing their state there or before it, and a dash one that wasn't obtained.", "points": ["-1.31 | -3.42 | 2.611 | –", "-0.99 | -2.57 | 1.417 | (3.677)", "-0.67 | -1.74 | 0.618 | (2.736)", "-0.34 | -0.89 | 0.154 | 1.882", "0.00 | 0.00 | 0.000 | 1.103", "0.25 | 0.65 | 0.077 | 0.645", "0.50 | 1.30 | 0.300 | 0.301", "0.75 | 1.96 | 0.662 | 0.079", "1.00 | 2.61 | 1.165 | 0.000", "1.34 | 3.49 | 2.084 | 0.169", "1.63 | 4.24 | 3.126 | 0.633", "1.90 | 4.97 | 4.407 | 1.435", "2.17 | 5.67 | 6.006 | 2.641"]}, "host_crystal": {"primitive_cell_Å": ["-4.7596 0.0000 0.0000", "2.3798 -4.1219 0.0000", "-2.3798 1.3740 4.3321"], "supercell_matrix": [[-2, -3, -1], [0, 2, -1], [3, 0, -1]], "nearest_image_Å": 12.7, "means_over_directions_in_r²SCAN": {"optical_permittivity": 3.1, "static_permittivity": 10.1, "mean_longitudinal_optical_phonon_meV": 108}, "masses_of_one_band_and_valley_in_HSE06": {"electron": {"density_of_states": 0.38, "harmonic_mean": 0.38}, "hole": {"density_of_states": 2.1, "harmonic_mean": 0.9}}}, "run_times": ["HSE06 relaxation and search for lower electronic states in our DFT code, 3 runs (190 atoms): 21 to 27 s each on one H200.", "HSE06 in our DFT code: both charges' relaxations, the points of both curves, and the searches for lower electronic states (190 atoms): 139 s on one H200.", "HSE06 relaxation of the perfect supercell, and band edges in the primitive cell, in our DFT code (190 atoms): 22 s on one H200.", "HSE06 electron–phonon couplings with the band edges in our DFT code (190 atoms): 96 s on one H200.", "DD-r²SCAN in our DFT code: both charges' relaxations, the points of both curves, and the searches for lower electronic states (190 atoms): 174 s on one H200.", "DD-r²SCAN relaxation of the perfect supercell, and band edges in the primitive cell, in our DFT code (190 atoms): 14 s on one H200.", "HISS in our DFT code: both charges' relaxations, the points of both curves, and the searches for lower electronic states (190 atoms): 223 s on one H200.", "HISS relaxation of the perfect supercell, and band edges in the primitive cell, in our DFT code (190 atoms): 28 s on one H200.", "r²SCAN in our DFT code: both charges' relaxations, the points of both curves, and the searches for lower electronic states (190 atoms): 552 s on 32 vCPUs (AMD EPYC).", "r²SCAN relaxation of the perfect supercell, and band edges in the primitive cell, in our DFT code (190 atoms): 12 s on 32 vCPUs (AMD EPYC)."]}